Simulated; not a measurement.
{"series": "Selective deposition: a layer of IMe [1,3-dimethylimidazol-2-ylidene] on each surface", "what_changes": "the surface", "about": "These values are gathered from the members' own records, and the series may have further members that aren't given here. A pair of members is compared in the methods that have both. The methods disagree on it if two put it in opposite orders, each by more than any stated margin, and it's otherwise too close to tell if one is within that margin. Signs are counted likewise. A percentage is null where the mean size is within the margin. Agreement between methods doesn't show that they're right.", "quantities": [{"quantity": "the energy of adding the first molecule, in eV", "methods_and_checks": [{"for": ["amorphous Al₂O₃ with 7.2 OH per nm²", "amorphous HfO₂ with 6.7 OH per nm²", "amorphous SiO₂ with 4.1 OH per nm²", "methylated amorphous SiO₂ (a model of SiOCH), with 2.8 Si–CH₃ and 1.4 OH per nm²"], "about": "Plane-wave PAW DFT on slabs in the DFT code, with no zero-point terms. Learned potentials proposed the packings, r²SCAN+rVV10 relaxed them, and any other method is a single point on those. Each energy is that of its own equation, and the full layer is by our own criterion. A lower packing may exist. This method's transition states missed our check against measurements: r²SCAN+rVV10 put 18 of 19, mostly of small molecules on silicon and metals, lower against the gas than experiments do, and was off by 0.38 eV on average (76% of their mean size, or 3.7 decades in a rate at 250 °C), and rev-vdW-DF2 by 0.30 eV (59%). A second check judged r²SCAN+rVV10's mean errors by pass marks that we fixed beforehand. Its measurements are mostly of small molecules, and its desorptions mostly of weakly bound ones, near 200 K. The 55 free-energy barriers to desorption from metals were 22% off, mostly too high, which passes, but is no better than guessing one value for all (rev-vdW-DF2 was 30% off, mostly too low, and misses). Without Au and Ag r²SCAN+rVV10's error is 32%, which would miss. The 31 on bare oxides and graphite were 18% off, which passes (rev-vdW-DF2 was 29% off, and misses). The 20 prefactors of desorption were 1.5 decades off, mostly too high, which only just passes, but is no better than guessing one value for all. The 16 free-energy barriers to a first reaction on metals were 26% off, mostly too low, which misses (rev-vdW-DF2 was 26% off, mostly too low, and misses). The 14 free-energy barriers to a layer's decomposition on metals were 51% off, mostly too high, which misses, and is no better than guessing one value for all (rev-vdW-DF2 was 50% off, and misses). The worst was four times too high, in a perfect layer that left its fragments no free site, and 3 more layers gave no value. The 10 chances that a precursor reacts at a collision were 4.2 decades off, too high in 8, which misses, and is no better than guessing one value for all (rev-vdW-DF2 was 4.0 decades off, too high in 8, and misses). About half of those references are our estimates from the dose that saturates a face, whereas the calculation is for its best site. The 12 chances that H₂ or CH₄ reacts at a collision with a metal were 1.6 decades off, too high in 12, which passes (rev-vdW-DF2 was 1.0 decades off, too high in 10, and passes). The 43 full layers' densities were 27% off, which misses. On metals the outcome was right for 42 of 43 molecules that react on heating, and 18 of 27 that leave whole, which misses. Another 5 of its slowest cases hadn't ended. No rate was checked for a precursor of Mo, Ru or Hf, on a native oxide, or for any precursor on a layer. These are calculated steps on ideal slabs, and no forecast of whether or where a film grows, even where the methods agree. A rule that we built on such steps called 22 of 50 published cases of selective deposition rightly (44%), where always saying “no selectivity” gets 25."}, {"for": ["bare Cu(111)", "bare Mo(110)", "bare Ru(0001)", "bare TiN(100)", "bare W(110)"], "about": "Plane-wave PAW DFT on slabs in the DFT code, with no zero-point terms. Learned potentials proposed the packings, r²SCAN+rVV10 relaxed them, and any other method is a single point on those. Each energy is that of its own equation, and the full layer is by our own criterion. A lower packing may exist. This method's transition states missed our check against measurements: r²SCAN+rVV10 put 18 of 19, mostly of small molecules on silicon and metals, lower against the gas than experiments do, and was off by 0.38 eV on average (76% of their mean size, or 3.7 decades in a rate at 250 °C), and rev-vdW-DF2 by 0.30 eV (59%). A second check judged r²SCAN+rVV10's mean errors by pass marks that we fixed beforehand. Its measurements are mostly of small molecules, and its desorptions mostly of weakly bound ones, near 200 K. The 55 free-energy barriers to desorption from metals were 22% off, mostly too high, which passes, but is no better than guessing one value for all (rev-vdW-DF2 was 30% off, mostly too low, and misses). Without Au and Ag r²SCAN+rVV10's error is 32%, which would miss. The 31 on bare oxides and graphite were 18% off, which passes (rev-vdW-DF2 was 29% off, and misses). The 20 prefactors of desorption were 1.5 decades off, mostly too high, which only just passes, but is no better than guessing one value for all. The 16 free-energy barriers to a first reaction on metals were 26% off, mostly too low, which misses (rev-vdW-DF2 was 26% off, mostly too low, and misses). The 14 free-energy barriers to a layer's decomposition on metals were 51% off, mostly too high, which misses, and is no better than guessing one value for all (rev-vdW-DF2 was 50% off, and misses). The worst was four times too high, in a perfect layer that left its fragments no free site, and 3 more layers gave no value. The 10 chances that a precursor reacts at a collision were 4.2 decades off, too high in 8, which misses, and is no better than guessing one value for all (rev-vdW-DF2 was 4.0 decades off, too high in 8, and misses). About half of those references are our estimates from the dose that saturates a face, whereas the calculation is for its best site. The 12 chances that H₂ or CH₄ reacts at a collision with a metal were 1.6 decades off, too high in 12, which passes (rev-vdW-DF2 was 1.0 decades off, too high in 10, and passes). The 43 full layers' densities were 27% off, which misses. On metals the outcome was right for 42 of 43 molecules that react on heating, and 18 of 27 that leave whole, which misses. Another 5 of its slowest cases hadn't ended. No rate was checked for a precursor of Mo, Ru or Hf, on a native oxide, or for any precursor on a layer. The agreement is also counted without RPBE, for lack of a dispersion term. These are calculated steps on ideal slabs, and no forecast of whether or where a film grows, even where the methods agree. A rule that we built on such steps called 22 of 50 published cases of selective deposition rightly (44%), where always saying “no selectivity” gets 25."}], "members": [{"member": "amorphous Al₂O₃ with 7.2 OH per nm²", "note": "IMe → IMe*, up to 0.9 per nm². Its own record lists a doubt.", "r²SCAN+rVV10": -1.89, "rev-vdW-DF2": -1.8, "optB88-vdW": -1.99, "HSE06-D3(BJ)": -1.88, "ωB97M-V": -1.94}, {"member": "amorphous HfO₂ with 6.7 OH per nm²", "note": "IMe + H* → C₅H₉N₂*, up to 0.8 per nm². Its own record lists a doubt.", "r²SCAN+rVV10": -1.89, "rev-vdW-DF2": -1.8, "optB88-vdW": -2.07, "HSE06-D3(BJ)": -1.92, "ωB97M-V": -1.84}, {"member": "amorphous SiO₂ with 4.1 OH per nm²", "note": "IMe + H* → C₅H₉N₂*, up to 0.7 per nm². Its own record lists a doubt.", "r²SCAN+rVV10": -2.24, "rev-vdW-DF2": -2.24, "optB88-vdW": -2.5, "HSE06-D3(BJ)": -2.26, "ωB97M-V": -2.17}, {"member": "bare Cu(111)", "note": "IMe → C₅H₇N₂* + ½ H₂ (scission of one of its C–H bonds), up to 3.4 per nm².", "r²SCAN+rVV10": -1.26, "rev-vdW-DF2": -0.97, "optB88-vdW": -1.02, "RPBE": 0.17}, {"member": "bare Mo(110)", "note": "IMe → C₅H₇N₂* + ½ H₂ (scission of one of its C–H bonds), up to 2.6 per nm².", "r²SCAN+rVV10": -3.37, "rev-vdW-DF2": -3.12, "optB88-vdW": -2.92, "RPBE": -1.25}, {"member": "bare Ru(0001)", "note": "IMe → C₅H₇N₂* + ½ H₂ (scission of one of its C–H bonds), up to 3.8 per nm².", "r²SCAN+rVV10": -2.67, "rev-vdW-DF2": -2.42, "optB88-vdW": -2.41, "RPBE": -1.07}, {"member": "bare TiN(100)", "note": "IMe → C₅H₇N₂* + ½ H₂ (scission of one of its C–H bonds on the face's metal atoms), up to 3.4 per nm².", "r²SCAN+rVV10": -1.47, "rev-vdW-DF2": -1.22, "optB88-vdW": -1.38, "RPBE": -0.13}, {"member": "bare W(110)", "note": "IMe → C₅H₇N₂* + ½ H₂ (scission of one of its C–H bonds), up to 3.4 per nm².", "r²SCAN+rVV10": -3.41, "rev-vdW-DF2": -3.02, "optB88-vdW": -2.8, "RPBE": -1.19}, {"member": "methylated amorphous SiO₂ (a model of SiOCH), with 2.8 Si–CH₃ and 1.4 OH per nm²", "note": "IMe + H* → C₅H₉N₂*, up to 0.7 per nm². Its own record lists a doubt.", "r²SCAN+rVV10": -1.6, "rev-vdW-DF2": -1.65, "optB88-vdW": -1.96, "HSE06-D3(BJ)": -1.59, "ωB97M-V": -1.65}], "agreement": {"margin": 0.03, "all methods but RPBE": {"on_each_member's_sign": {"agree": 9, "disagree": 0}, "on_each_pair's_order": {"agree": 32, "disagree": 3, "too_close_to_tell": 1}}, "all methods": {"on_each_member's_sign": {"agree": 8, "disagree": 1}, "on_each_pair's_order": {"agree": 32, "disagree": 3, "too_close_to_tell": 1}}, "rev-vdW-DF2 against r²SCAN+rVV10": {"on_each_member's_sign": {"agree": 9, "disagree": 0}, "on_each_pair's_order": {"agree": 34, "disagree": 1, "too_close_to_tell": 1}, "mean_difference": 0.173, "mean_absolute_difference_as_percent_of_the_mean_size": 8.4, "mean_absolute_difference_in_changes_between_members_as_percent_of_their_mean_size": 18.5}, "optB88-vdW against r²SCAN+rVV10": {"on_each_member's_sign": {"agree": 9, "disagree": 0}, "on_each_pair's_order": {"agree": 32, "disagree": 2, "too_close_to_tell": 2}, "mean_difference": 0.0833, "mean_absolute_difference_as_percent_of_the_mean_size": 12.9, "mean_absolute_difference_in_changes_between_members_as_percent_of_their_mean_size": 43.1}, "HSE06-D3(BJ) against r²SCAN+rVV10": {"on_each_member's_sign": {"agree": 4, "disagree": 0}, "on_each_pair's_order": {"agree": 5, "disagree": 0, "too_close_to_tell": 1}, "mean_difference": -0.0075, "mean_absolute_difference_as_percent_of_the_mean_size": 0.9, "mean_absolute_difference_in_changes_between_members_as_percent_of_their_mean_size": 7.8}, "ωB97M-V against r²SCAN+rVV10": {"on_each_member's_sign": {"agree": 4, "disagree": 0}, "on_each_pair's_order": {"agree": 5, "disagree": 0, "too_close_to_tell": 1}, "mean_difference": 0.005, "mean_absolute_difference_as_percent_of_the_mean_size": 2.9, "mean_absolute_difference_in_changes_between_members_as_percent_of_their_mean_size": 24.0}, "RPBE against r²SCAN+rVV10": {"on_each_member's_sign": {"agree": 4, "disagree": 1}, "on_each_pair's_order": {"agree": 9, "disagree": 1}, "mean_difference": 1.74, "mean_absolute_difference_as_percent_of_the_mean_size": 71.5, "mean_absolute_difference_in_changes_between_members_as_percent_of_their_mean_size": 39.5}}}, {"quantity": "the mean energy of adding a molecule, up to the full layer, in eV", "methods_and_checks": [{"for": ["amorphous Al₂O₃ with 7.2 OH per nm²", "amorphous HfO₂ with 6.7 OH per nm²", "amorphous SiO₂ with 4.1 OH per nm²", "methylated amorphous SiO₂ (a model of SiOCH), with 2.8 Si–CH₃ and 1.4 OH per nm²"], "about": "Plane-wave PAW DFT on slabs in the DFT code, with no zero-point terms. Learned potentials proposed the packings, r²SCAN+rVV10 relaxed them, and any other method is a single point on those. Each energy is that of its own equation, and the full layer is by our own criterion. A lower packing may exist. This method's transition states missed our check against measurements: r²SCAN+rVV10 put 18 of 19, mostly of small molecules on silicon and metals, lower against the gas than experiments do, and was off by 0.38 eV on average (76% of their mean size, or 3.7 decades in a rate at 250 °C), and rev-vdW-DF2 by 0.30 eV (59%). A second check judged r²SCAN+rVV10's mean errors by pass marks that we fixed beforehand. Its measurements are mostly of small molecules, and its desorptions mostly of weakly bound ones, near 200 K. The 55 free-energy barriers to desorption from metals were 22% off, mostly too high, which passes, but is no better than guessing one value for all (rev-vdW-DF2 was 30% off, mostly too low, and misses). Without Au and Ag r²SCAN+rVV10's error is 32%, which would miss. The 31 on bare oxides and graphite were 18% off, which passes (rev-vdW-DF2 was 29% off, and misses). The 20 prefactors of desorption were 1.5 decades off, mostly too high, which only just passes, but is no better than guessing one value for all. The 16 free-energy barriers to a first reaction on metals were 26% off, mostly too low, which misses (rev-vdW-DF2 was 26% off, mostly too low, and misses). The 14 free-energy barriers to a layer's decomposition on metals were 51% off, mostly too high, which misses, and is no better than guessing one value for all (rev-vdW-DF2 was 50% off, and misses). The worst was four times too high, in a perfect layer that left its fragments no free site, and 3 more layers gave no value. The 10 chances that a precursor reacts at a collision were 4.2 decades off, too high in 8, which misses, and is no better than guessing one value for all (rev-vdW-DF2 was 4.0 decades off, too high in 8, and misses). About half of those references are our estimates from the dose that saturates a face, whereas the calculation is for its best site. The 12 chances that H₂ or CH₄ reacts at a collision with a metal were 1.6 decades off, too high in 12, which passes (rev-vdW-DF2 was 1.0 decades off, too high in 10, and passes). The 43 full layers' densities were 27% off, which misses. On metals the outcome was right for 42 of 43 molecules that react on heating, and 18 of 27 that leave whole, which misses. Another 5 of its slowest cases hadn't ended. No rate was checked for a precursor of Mo, Ru or Hf, on a native oxide, or for any precursor on a layer. These are calculated steps on ideal slabs, and no forecast of whether or where a film grows, even where the methods agree. A rule that we built on such steps called 22 of 50 published cases of selective deposition rightly (44%), where always saying “no selectivity” gets 25."}, {"for": ["bare Cu(111)", "bare Mo(110)", "bare Ru(0001)", "bare TiN(100)", "bare W(110)"], "about": "Plane-wave PAW DFT on slabs in the DFT code, with no zero-point terms. Learned potentials proposed the packings, r²SCAN+rVV10 relaxed them, and any other method is a single point on those. Each energy is that of its own equation, and the full layer is by our own criterion. A lower packing may exist. This method's transition states missed our check against measurements: r²SCAN+rVV10 put 18 of 19, mostly of small molecules on silicon and metals, lower against the gas than experiments do, and was off by 0.38 eV on average (76% of their mean size, or 3.7 decades in a rate at 250 °C), and rev-vdW-DF2 by 0.30 eV (59%). A second check judged r²SCAN+rVV10's mean errors by pass marks that we fixed beforehand. Its measurements are mostly of small molecules, and its desorptions mostly of weakly bound ones, near 200 K. The 55 free-energy barriers to desorption from metals were 22% off, mostly too high, which passes, but is no better than guessing one value for all (rev-vdW-DF2 was 30% off, mostly too low, and misses). Without Au and Ag r²SCAN+rVV10's error is 32%, which would miss. The 31 on bare oxides and graphite were 18% off, which passes (rev-vdW-DF2 was 29% off, and misses). The 20 prefactors of desorption were 1.5 decades off, mostly too high, which only just passes, but is no better than guessing one value for all. The 16 free-energy barriers to a first reaction on metals were 26% off, mostly too low, which misses (rev-vdW-DF2 was 26% off, mostly too low, and misses). The 14 free-energy barriers to a layer's decomposition on metals were 51% off, mostly too high, which misses, and is no better than guessing one value for all (rev-vdW-DF2 was 50% off, and misses). The worst was four times too high, in a perfect layer that left its fragments no free site, and 3 more layers gave no value. The 10 chances that a precursor reacts at a collision were 4.2 decades off, too high in 8, which misses, and is no better than guessing one value for all (rev-vdW-DF2 was 4.0 decades off, too high in 8, and misses). About half of those references are our estimates from the dose that saturates a face, whereas the calculation is for its best site. The 12 chances that H₂ or CH₄ reacts at a collision with a metal were 1.6 decades off, too high in 12, which passes (rev-vdW-DF2 was 1.0 decades off, too high in 10, and passes). The 43 full layers' densities were 27% off, which misses. On metals the outcome was right for 42 of 43 molecules that react on heating, and 18 of 27 that leave whole, which misses. Another 5 of its slowest cases hadn't ended. No rate was checked for a precursor of Mo, Ru or Hf, on a native oxide, or for any precursor on a layer. The agreement is also counted without RPBE, for lack of a dispersion term. These are calculated steps on ideal slabs, and no forecast of whether or where a film grows, even where the methods agree. A rule that we built on such steps called 22 of 50 published cases of selective deposition rightly (44%), where always saying “no selectivity” gets 25."}], "members": [{"member": "amorphous Al₂O₃ with 7.2 OH per nm²", "note": "IMe → IMe*, up to 0.9 per nm². Its own record lists a doubt.", "r²SCAN+rVV10": -1.89, "rev-vdW-DF2": -1.8, "optB88-vdW": -1.99, "HSE06-D3(BJ)": -1.88, "ωB97M-V": -1.94}, {"member": "amorphous HfO₂ with 6.7 OH per nm²", "note": "IMe + H* → C₅H₉N₂*, up to 0.8 per nm². Its own record lists a doubt.", "r²SCAN+rVV10": -1.89, "rev-vdW-DF2": -1.8, "optB88-vdW": -2.07, "HSE06-D3(BJ)": -1.92, "ωB97M-V": -1.84}, {"member": "amorphous SiO₂ with 4.1 OH per nm²", "note": "IMe + H* → C₅H₉N₂*, up to 0.7 per nm². Its own record lists a doubt.", "r²SCAN+rVV10": -2.24, "rev-vdW-DF2": -2.24, "optB88-vdW": -2.5, "HSE06-D3(BJ)": -2.26, "ωB97M-V": -2.17}, {"member": "bare Cu(111)", "note": "IMe → C₅H₇N₂* + ½ H₂ (scission of one of its C–H bonds), up to 3.4 per nm².", "r²SCAN+rVV10": -1.02, "rev-vdW-DF2": -0.72, "optB88-vdW": -0.81, "RPBE": 0.85}, {"member": "bare Mo(110)", "note": "IMe → C₅H₇N₂* + ½ H₂ (scission of one of its C–H bonds), up to 2.6 per nm².", "r²SCAN+rVV10": -2.8, "rev-vdW-DF2": -2.56, "optB88-vdW": -2.42, "RPBE": -0.61}, {"member": "bare Ru(0001)", "note": "IMe → C₅H₇N₂* + ½ H₂ (scission of one of its C–H bonds), up to 3.8 per nm².", "r²SCAN+rVV10": -2.12, "rev-vdW-DF2": -1.87, "optB88-vdW": -1.89, "RPBE": 0.05}, {"member": "bare TiN(100)", "note": "IMe → C₅H₇N₂* + ½ H₂ (scission of one of its C–H bonds on the face's metal atoms), up to 3.4 per nm².", "r²SCAN+rVV10": -1.57, "rev-vdW-DF2": -1.3, "optB88-vdW": -1.53, "RPBE": 0.3}, {"member": "bare W(110)", "note": "IMe → C₅H₇N₂* + ½ H₂ (scission of one of its C–H bonds), up to 3.4 per nm².", "r²SCAN+rVV10": -2.51, "rev-vdW-DF2": -2.29, "optB88-vdW": -2.3, "RPBE": -0.59}, {"member": "methylated amorphous SiO₂ (a model of SiOCH), with 2.8 Si–CH₃ and 1.4 OH per nm²", "note": "IMe + H* → C₅H₉N₂*, up to 0.7 per nm². Its own record lists a doubt.", "r²SCAN+rVV10": -1.6, "rev-vdW-DF2": -1.65, "optB88-vdW": -1.96, "HSE06-D3(BJ)": -1.59, "ωB97M-V": -1.65}], "agreement": {"margin": 0.03, "all methods but RPBE": {"on_each_member's_sign": {"agree": 9, "disagree": 0}, "on_each_pair's_order": {"agree": 28, "disagree": 6, "too_close_to_tell": 2}}, "all methods": {"on_each_member's_sign": {"agree": 6, "disagree": 3}, "on_each_pair's_order": {"agree": 27, "disagree": 6, "too_close_to_tell": 3}}, "rev-vdW-DF2 against r²SCAN+rVV10": {"on_each_member's_sign": {"agree": 9, "disagree": 0}, "on_each_pair's_order": {"agree": 34, "disagree": 0, "too_close_to_tell": 2}, "mean_difference": 0.157, "mean_absolute_difference_as_percent_of_the_mean_size": 8.6, "mean_absolute_difference_in_changes_between_members_as_percent_of_their_mean_size": 23.4}, "optB88-vdW against r²SCAN+rVV10": {"on_each_member's_sign": {"agree": 9, "disagree": 0}, "on_each_pair's_order": {"agree": 28, "disagree": 5, "too_close_to_tell": 3}, "mean_difference": 0.0189, "mean_absolute_difference_as_percent_of_the_mean_size": 11.2, "mean_absolute_difference_in_changes_between_members_as_percent_of_their_mean_size": 48.2}, "HSE06-D3(BJ) against r²SCAN+rVV10": {"on_each_member's_sign": {"agree": 4, "disagree": 0}, "on_each_pair's_order": {"agree": 5, "disagree": 0, "too_close_to_tell": 1}, "mean_difference": -0.0075, "mean_absolute_difference_as_percent_of_the_mean_size": 0.9, "mean_absolute_difference_in_changes_between_members_as_percent_of_their_mean_size": 7.8}, "ωB97M-V against r²SCAN+rVV10": {"on_each_member's_sign": {"agree": 4, "disagree": 0}, "on_each_pair's_order": {"agree": 5, "disagree": 0, "too_close_to_tell": 1}, "mean_difference": 0.005, "mean_absolute_difference_as_percent_of_the_mean_size": 2.9, "mean_absolute_difference_in_changes_between_members_as_percent_of_their_mean_size": 24.0}, "RPBE against r²SCAN+rVV10": {"on_each_member's_sign": {"agree": 2, "disagree": 3}, "on_each_pair's_order": {"agree": 9, "disagree": 0, "too_close_to_tell": 1}, "mean_difference": 2.0, "mean_absolute_difference_as_percent_of_the_mean_size": 100.0, "mean_absolute_difference_in_changes_between_members_as_percent_of_their_mean_size": 20.9}}}]}